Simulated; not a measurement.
{"formula": "BaPdSb", "space_group": "P6_3/mmc", "property": "electric field gradients and quadrupole couplings", "method": {"name": "r²SCAN+rVV10", "program": "our DFT code", "known_error": "In our tests on 74 crystals, 83 quadrupole couplings of various elements lay typically 10% from the measured ones, and within 25% four times in five, though small ones can be far off."}, "notes": ["The gradients are for atoms at rest. Vzz is the tensor's principal value of largest size. A coupling is the size of eQVzz/h, for the isotope's tabulated quadrupole moment Q (Stone, IAEA, INDC(NDS)-0833, 2021).", "Spin–orbit coupling is left out, which can move the gradients at and beside Sb. In our tests it moved some heavy elements' by next to nothing, and Bi's in Bi₂Se₃ by over half.", "The gradient at Pd is what is left of large parts that cancel. In our repeats of gradients over 0.3 × 10²¹ V/m² that passed our other checks, our DFT code's and VASP's sizes differed by over a quarter at 3 of 36 sites of Pd and 12 of 55 of Pt."], "caution": "Some of these results are doubtful; see the notes after them.", "values": {"sites": {"Ba": {"Vzz_1e21_V_per_m2": -5.66, "asymmetry": 0.0, "isotope": "137Ba", "quadrupole_coupling_size_MHz": 32.3, "highest_NQR_line_MHz": 16.2}, "Pd": {"Vzz_1e21_V_per_m2": 3.86, "asymmetry": 0.0, "isotope": "105Pd", "quadrupole_coupling_size_MHz": 61.6, "highest_NQR_line_MHz": 18.5}, "Sb": {"Vzz_1e21_V_per_m2": -18.6, "asymmetry": 0.0, "Vzz_axis": "along c", "isotope": "121Sb", "quadrupole_coupling_size_MHz": 244, "highest_NQR_line_MHz": 73.3}}}, "structure": {"cell": {"a": 4.576, "c": 9.827}, "sites": [["Ba", "2a", 0, 0, 0], ["Pd", "2c", "1/3", "2/3", 0.25], ["Sb", "2d", "1/3", "2/3", 0.75]], "relaxed_in": "r²SCAN+rVV10", "starting_structure": "a calculated one from the Alexandria database"}, "ground_state": {"method": "r²SCAN+rVV10", "program": "our DFT code", "energy_above_hull_meV_per_atom": 0, "magnetic_order": "none"}, "notes_on_the_results": {"notes": ["By Löwdin's projections, Sb's p orbital along the axis of Vzz holds 1.39 electrons, and the two across it 1.16 each on average. These counts move charge from anions to cations, so they compare only between sites with like neighbours, and to about 0.03 electron. In our tests such counts followed large changes of a gradient, but not always those of about 10%.", "At Ba and Pd, a coarser mesh of k-points may change the gradient by up to a quarter, or by 0.04 × 10²¹ V/m² where it is small."]}, "run_times": {"this_property": ["Our DFT code, r²SCAN+rVV10 single point with electric field gradients (6 atoms, 2,916 k-points): 11 s on 16 vCPUs (AMD EPYC).", "Our DFT code, r²SCAN+rVV10 single point with electric field gradients (6 atoms, 1,372 k-points): 19 s on 4 vCPUs (AMD EPYC).", "Our DFT code, r²SCAN+rVV10 single point (6 atoms, 605 k-points): 17 s on 4 vCPUs (AMD EPYC).", "Together these used 5.3 vCPU-minutes."]}}